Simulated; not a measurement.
{"formula": "HfZrMoPt", "space_group": "F-43m", "property": "optical response and colour of a metal", "method": {"name": "r²SCAN", "program": "dft", "known_error": "In our tests on 21 metals, its reflectance near 633 nm missed the measured one by 4 percentage points in the median, but by 19 to 28 in copper, TiN and AuAl₂, and in an earlier test by 38 in VN."}, "notes": ["The spectrum is that of independent particles, without local fields or spin–orbit coupling. The free electrons' damping isn't calculated, but taken as 0.1 eV. The transitions between bands are smeared by 0.1 eV, and their lifetimes, which would smooth peaks and dips, are left out.", "A reflectance is a flat surface's at normal incidence, and the colour is that of its mirror reflection in daylight. They and ε are means over polarisations. The film is free-standing and has that mean ε, and the sunlight is AM1.5G. The sphere is far smaller than the wavelength, and a value for a range is a mean over photon energy. The dip is the lowest clear local minimum from 390 to 750 nm, and its place is only rough.", "The lowest plasmon is taken as the first energy at which ε₁ rises through zero with an ε₂ under 2, or under 5 if that zero is sharp. The strongest peak of energy loss can lie far higher. Over 8 eV ε₁ often grazes zero, so the plasmon can be many eV wide, and another zero could have counted. Its energy hasn't been tested against measurement."], "values": {"unscreened_plasma_energy_of_free_electrons_eV": 3.56, "lowest_plasmon_eV": 13.96, "interband_onset_eV": null, "reflectance_percent": {"450 nm": 50, "550 nm": 54, "633 nm": 59, "650 nm": 59}, "permittivity_at_633_nm": {"ε1": -1.9, "ε2": 25}, "dip_in_reflectance": {"wavelength_nm": 470, "reflectance_percent": 49}, "interband_ε2": {"0.5 eV": 66, "0.75 eV": 62, "1 eV": 46, "1.25 eV": 42, "1.5 eV": 38, "2 eV": 24, "3 eV": 24, "5 eV": 10}, "plasmonic_quality_−ε1/ε2_at_633_nm": 0.07, "colour_CIELAB": {"L*": 79, "a*": 2, "b*": 4, "C*": 5}, "sunlight_absorbed_by_an_opaque_piece_percent": 40, "daylight_through_a_10_nm_film_percent": 21, "absorption_of_a_small_sphere_in_water_um2_per_um3": {"400 to 700 nm": 11, "700 to 1350 nm": 3.7}, "mean_interband_ε2_from_800_to_2500_nm": 50}, "structure": {"cell": {"a": 6.609}, "sites": [["Hf", "4a", 0, 0, 0], ["Zr", "4b", 0.5, 0.5, 0.5], ["Mo", "4c", 0.25, 0.25, 0.25], ["Pt", "4d", 0.75, 0.75, 0.75]], "relaxed_in": "r²SCAN", "starting_structure": "a calculated one from the Alexandria database"}, "ground_state": {"method": "r²SCAN", "program": "dft", "energy_above_hull_meV_per_atom": 51, "magnetic_order": "none"}, "notes_on_the_results": {"notes": ["The mean ε₁ first rises through zero at 0.49 eV, but with an ε₂ of 76 that is too damped to count as a plasmon. The lowest zero that is sharp, or has little loss, is the plasmon at 13.96 eV.", "Up to 8 eV, the mean ε₂ of the transitions between bands has local peaks of 26 at 3.1 eV and 11 at 6.4 eV. It is already over 1 at 0.3 eV, the lowest energy that is looked at, so no onset is given. A clear window, in which it stays under 1 just above the plasmon, is looked for only where the plasmon lies under 5 eV.", "The absorption of a small sphere of it in water has no strong, clear peak between 0.5 and 5 eV, but rises to 52 μm² per μm³ by 5 eV. The sphere's plasmon needs ε₁ near −3.5 and a small ε₂."]}, "run_times": {"this_property": ["r²SCAN single point with independent-particle optics (4 atoms, 9×9×9 k-mesh, 79 bands, k·p interpolation between the k-points): 51 s on 4 vCPUs (Intel Xeon)."]}}